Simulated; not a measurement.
{"formula": "Cs2NpNb3O12", "space_group": "R-3m", "property": "Bader charges", "method": {"name": "r²SCAN, with Bader's analysis of the density", "program": "our DFT code", "known_error": "In our tests on over 100 crystals, our DFT code's and VASP's mean charges of an element differed by 0.01 e in the median, and by about 0.3 e at most, in perchlorates, where our DFT code's match a calculation with all the electrons."}, "notes": ["Sites are numbered by element in the order of the structure's list, and are given only where an element's atoms differ by 0.05 e or more.", "A Bader charge is not an oxidation state: in a salt it's usually smaller, and in an alloy it also counts how the atoms share the space.", "Our own script averages the atoms' charges, and gives any maximum of the density on a bond between two like atoms of a non-metal or metalloid to those atoms.", "The values leave out spin–orbit coupling.", "The remaining notes are on the crystal's structure and ground state.", "Where empty 5f levels set the gap, that in r²SCAN can be far narrower than a hybrid functional's, and we haven't tested it against measurement.", "With spin–orbit coupling a gap in r²SCAN is usually too narrow, so it needn't be nearer the real one than the gap without."], "structure": {"cell": {"a": 7.417, "c": 18.822}, "sites": [["Cs", "6c", 0, 0, 0.3852], ["Np", "3a", 0, 0, 0], ["Nb", "9d", 0.5, 0, 0.5], ["O", "18h", 0.1242, 0.8758, 0.1845], ["O", "18h", 0.1271, 0.8729, 0.938]], "relaxed_in": "r²SCAN", "starting_structure": "a calculated one from the Alexandria database"}, "values": {"mean_charges_e": {"Cs": 0.92, "Np": 2.98, "Nb": 2.92, "O": -1.13}, "charges_of_unlike_sites_e": {"O1": -1.2, "O2": -1.07}, "mean_basin_volumes_Å3": {"Cs": 38.1, "Np": 13.1, "Nb": 8.9, "O": 15.2}}, "ground_state": {"method": "r²SCAN", "program": "our DFT code", "energy_above_hull_meV_per_atom": 21, "magnetic_order": "none"}, "run_times": {"this_property": ["Our DFT code, r²SCAN single point with Bader charges (18 atoms, 5×5×5 k-mesh): 37 s on 4 vCPUs (Intel Xeon)."]}}